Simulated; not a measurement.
{"formula": "LiInSi2O6", "space_group": "C2/c", "property": "band gap under pressure", "method": {"name": "r²SCAN, from cells of slightly less and more volume with the shape and atoms relaxed, at 0 K", "program": "dft", "known_error": "In our tests of r²SCAN on nine mostly stiff crystals without moments, the gap's dE/d ln V was on average 1.0 eV from the measured one and its dE/dP 7 meV per GPa, though a soft crystal's error per GPa can be many times that."}, "notes": ["The remaining notes are on the crystal's structure and ground state.", "The gap in r²SCAN is typically 20 to 30% too narrow, by our tests."], "values": {"gap_slope_with_pressure_meV_per_GPa": 63.9, "gap_slope_with_log_volume_eV": -6.97, "least_direct_gap_slope_with_log_volume_eV": -8.09, "hydrostatic_bulk_modulus_GPa": 109}, "structure": {"cell": {"a": 9.813, "b": 9.103, "c": 5.392, "beta": 110.57}, "sites": [["Li", "4e", 0, 0.242, 0.25], ["In", "4e", 0, 0.8918, 0.25], ["Si", "8f", 0.1979, 0.4151, 0.7192], ["O", "8f", 0.1229, 0.083, 0.1641], ["O", "8f", 0.1267, 0.2569, 0.6304], ["O", "8f", 0.1466, 0.4805, 0.9554]], "relaxed_in": "r²SCAN", "starting_structure": "a measured one from the Crystallography Open Database"}, "ground_state": {"method": "r²SCAN", "program": "dft", "energy_above_hull_meV_per_atom": 0, "band_gap_eV": 4.58, "magnetic_order": "none"}, "notes_on_the_results": {"notes": ["With 2% less and more volume (steps of 0.02 in ln V), and the shape and atoms relaxed, the pressure changes by +2.26 and −2.11 GPa, which is a bulk modulus of 109 GPa. Each 1% of volume changes a by 0.46%, b by 0.36% and c by 0.28%, and the angles too.", "The r²SCAN gap changes by +137 meV when squeezed and by −142 meV when stretched, so dE/d ln V is −6.97 eV and dE/dP is 63.9 meV per GPa.", "The least direct gap changes by +160 meV when squeezed and by −163 meV when stretched, so its dE/d ln V is −8.09 eV and its dE/dP is 74.2 meV per GPa."]}, "run_times": {"this_property": ["r²SCAN relaxation in a fixed cell, 9 runs (20 atoms, 168 k-points): from 11 s (2 steps) to 26 s (6 steps) on 16 vCPUs (AMD EPYC), summing to 2.7 min.", "r²SCAN single point with band energies, 3 runs (20 atoms, 45 k-points, bands at 60 k-points): 7 to 9 s each on 16 vCPUs (AMD EPYC), summing to 25 s.", "Together these used 50 vCPU-minutes."]}}